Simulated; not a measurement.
{"step": "cyclo[C(CH)CCCHCH(O)]* → cyclo[C(CH)CCCCH(O)]* + H*", "face": "Ir(100)", "about": "Part of a network of reactions for the thermal atomic layer deposition of Ir on itself. The slab was cut from the crystal at rev-vdW-DF2's lattice (a = 3.859 Å), and is 7.7 Å thick, with its lowest 60% of atoms held. In rev-vdW-DF2 its surface energy is 22% above that of the lowest face that was tried, (111). In rev-vdW-DF2's tests of this slab with Cl, CO and an adatom, a finer k-mesh than the energies' moved an energy of adsorption by up to 0.009 eV (0.5%), a wider cell (where the site was the same) by 0.02 eV (0.9%), and more held layers by 0.06 eV (3.3%), where the percentages are of those energies' mean size. This face is as it was cut. A real clean Ir(100) takes on a denser, nearly hexagonal top layer, which many adsorbates undo, and which wasn't calculated.", "method": "Plane-wave PAW DFT in our DFT code. rev-vdW-DF2 made the structures and vibrations, from starts that learned potentials proposed, and r²SCAN+rVV10, optB88-vdW and RPBE are single points on those structures. optB88-vdW is close kin to rev-vdW-DF2, so their agreement shows little, and RPBE has no dispersion, so it binds large fragments too weakly. A star marks what is adsorbed. Each fragment is alone in its cell on a clean face, where a film that grows is crowded and rough. Energies are electronic, with no zero-point energy unless they say so. The slab is Ir80, with its lowest 48 atoms held, in a cell of 1.19 nm² by 25 Å, with a dipole correction. Its k-mesh is 2×2 shifted for structures and 3×3 shifted for energies, which are extrapolated from a Gaussian smearing of 0.2 eV. Each energy had a search for lower electronic states. rev-vdW-DF2's also tested for a magnet, and the other methods have spin only where it found one. Wavenumbers are with the slab held still, so by the reduced mass the stretch of a bond to one of its atoms is too low, by up to about half where that atom is much the lighter. Reactants and products are each at their lowest found, and apart, from runs that aren't among those timed here. Atoms count as bonded within 1.22 times the sum of their covalent radii plus 0.1 Å, and hollows of different stacking aren't told apart.", "search": "The learned potential PET-MAD began 18 scans and 40 guesses with the bonds half made, and refined the lowest, which it also tried at 24 other places. Another learned potential climbed from 32 copies of the lowest tops. DFT tried 1 of the lowest paths, and a lower one may exist. Moves between sites and conformers are taken to be faster than the step. One calculator jumped between all these structures, which is the likely cause of any warning on its trajectory's energy.", "known_errors": ["Against 15 barriers of small molecules on Ru, Rh, Ir and NiAl, derived from measurements (three are those of functionals that match molecular beams, one of them RPBE), the mean absolute error was 0.41 eV (46% of the mean size) in rev-vdW-DF2, 0.50 (55%) in r²SCAN+rVV10, 0.35 (39%) in optB88-vdW and 0.16 (18%) in RPBE. On average rev-vdW-DF2 put the 7 from the gas 0.56 eV (77%) too low, the 5 splittings on the surface 0.29 eV (31%) too low and the 3 recombinations 0.28 eV (22%) too high. In rev-vdW-DF2, 29 differences between them of over 0.2 eV (0.87 on average) were 58% off, and 86% had the right sign. So rev-vdW-DF2 missed our pass mark (0.2 eV and 25%, with differences under 50% off and 85% right in sign). RPBE met it. Trends between faces are barely tested. No measured case had a halogen, a precursor or a large ligand, or was on Mo or a silicide.", "A random 162 steps were searched again on PET-MAD alone, about three times as hard and from another seed. In rev-vdW-DF2 its top was over 0.1 eV lower (about 14% of a typical barrier) in 24, and that much higher in 11. Only 10 of the lower ones were converged saddles that lead to the products, and those were at most 0.5 eV lower.", "As a test of the program alone, VASP made r²SCAN+rVV10 single points on the same structures for 1099 steps of smaller fragments without spin. Its barriers differed from our DFT code's by a mean 0.004 eV (0.6% of their mean size), and by at most 0.03."], "outcome": "The top is a saddle that was converged on DFT's forces, with a negative curvature along its mode. DFT relaxations from its two sides gave the structures before and after it. Those could stop at 0.05 eV/Å, so either may be a shelf and no true minimum.", "top_above_the_reactants_eV": {"rev-vdW-DF2": 0.97, "r²SCAN+rVV10": 0.93, "optB88-vdW": 1.06, "RPBE": 1.04, "range": "0.13 eV, 13% of their mean size (0.13 eV without RPBE)"}, "reaction_energy_eV": {"rev-vdW-DF2": 0.39, "r²SCAN+rVV10": 0.29, "optB88-vdW": 0.48, "RPBE": 0.48, "range": "0.19 eV, 46% of their mean size (0.19 eV without RPBE)", "signs": "agree"}, "rates": {"about": "By transition-state theory, at kT/h over the highest in free energy of the top and the two sides, with no tunnelling, diffusion or count of equivalent paths. Where two fragments meet, a constant is per site, and is to be multiplied by both coverages. The adsorbate's atoms vibrate harmonically on a rigid slab, with imaginary modes and those under 50 cm⁻¹ raised to that, which understates the entropy of what is loosely bound.", "°C": [200, 300, 400], "forward": {"rev-vdW-DF2_zero_point_change_to_the_top_eV": -0.16, "rev-vdW-DF2_prefactor_over_the_top_at_300_°C_per_s": "7.3e+12", "log10_rate_constant_per_s": {"rev-vdW-DF2": [4.2, 5.8, 6.9], "r²SCAN+rVV10": [4.6, 6.1, 7.2], "optB88-vdW": [3.3, 5.0, 6.2], "RPBE": [3.4, 5.1, 6.3], "range": [1.3, 1.1, 1.0], "range_without_RPBE": [1.3, 1.1, 1.0]}}, "backward": {"rev-vdW-DF2_zero_point_change_to_the_top_eV": -0.02, "rev-vdW-DF2_prefactor_over_the_top_at_300_°C_per_s": "1.1e+13", "log10_rate_constant_per_s": {"rev-vdW-DF2": [7.0, 8.1, 8.9], "r²SCAN+rVV10": [6.4, 7.6, 8.4], "optB88-vdW": [7.0, 8.1, 8.9], "RPBE": [7.2, 8.3, 9.0], "range": [0.8, 0.7, 0.6], "range_without_RPBE": [0.6, 0.5, 0.5]}}}, "in_rev-vdW-DF2": {"apart": {"cyclo[C(CH)CCCHCH(O)]*": "C to 2 Ir (×3); C to 1 Ir (×2); O to 1 Ir", "cyclo[C(CH)CCCCH(O)]*": "C to 2 Ir (×4); C to 1 Ir; O to 2 Ir", "H*": "H to 2 Ir"}, "along_the_path": {"before": {"eV_against_the_top_on_the_structures_mesh": -0.7, "parting_C6–H7_Å": 1.1, "bonded": "C to 2 Ir (×3); C to 1 Ir (×2); O to 2 Ir"}, "top": {"eV_against_the_top_on_the_structures_mesh": 0.0, "parting_C6–H7_Å": 1.59, "bonded": "C to 2 Ir (×4); C to 1 Ir; H to 1 Ir; O to 2 Ir"}, "after": {"eV_against_the_top_on_the_structures_mesh": -0.6, "parting_C6–H7_Å": 2.95, "bonded": "C to 2 Ir (×4); C to 1 Ir; H to 2 Ir; O to 2 Ir"}}, "at_the_top": {"bonds_to_the_slab_Å": {"C1–Ir(s)": [2.06, 2.13], "C3–Ir(s)": [2.43], "C4–Ir(s)": [2.11, 2.12], "C5–Ir(s)": [2.06, 2.12], "C6–Ir(s)": [2.1, 2.13], "H7–Ir(s)": [1.67], "O10–Ir(s)": [2.17, 2.19]}, "own_bonds_Å": {"C1–C3": 1.46, "C3–C4": 1.45, "C4–C5": 1.53, "C5–C6": 1.52, "C3–C8": 1.56, "C6–C8": 1.54, "C8–O10": 1.45}, "bader_charge_e": -1.23, "bader_charges_e": {"C1": -0.24, "C3": -0.06, "C4": -0.22, "C5": -0.22, "C6": -0.22, "C8": 0.48, "O10": -0.91}, "work_function_eV": {"clean": 5.81, "with_it": 5.23}, "d_band_centre_of_the_bonded_atoms_when_clean_eV": -2.02, "largest_move_of_a_slab_atom_Å": 0.26, "wavenumbers_cm-1": "895i 209 265 313 325 361 389 433 495 524 555 592 613 662 672 733 763 810 870 902 922 1015 1032 1138 1158 1222 1266 1874 2943 3006", "structure_Å": "C1 0.00 0.00 1.67; H2 0.04 -0.75 2.47; C3 0.71 1.26 1.89; C4 0.23 2.58 1.53; C5 1.45 3.52 1.51; C6 2.61 2.55 1.59; H7 4.11 3.01 1.81; C8 2.21 1.24 2.30; H9 2.44 1.21 3.38; O10 2.76 0.03 1.72; Ir(s) -1.33 -0.28 0.12; Ir(s) 1.39 -0.42 0.10; Ir(s) 1.47 2.31 -0.16; Ir(s) -1.33 2.51 0.13; Ir(s) 1.44 5.13 0.14; Ir(s) 4.23 2.51 0.22; Ir(s) 4.20 -0.29 0.10"}}, "run_times": ["a search for a fragment's poses with the learned potential PET-MAD (90 atoms): 514 s on 16 vCPUs (AMD EPYC).", "a search for a step's saddles with the learned potential PET-MAD (90 atoms): 931 s on 16 vCPUs (Intel Xeon).", "rev-vdW-DF2 search for a saddle and its ends in our DFT code, with the learned potential PET-MAD choosing the steps (90 atoms): 622 s on 16 vCPUs (AMD EPYC).", "rev-vdW-DF2 relaxation of a slab in our DFT code (80 atoms): 58 s on 16 vCPUs (Intel Xeon).", "rev-vdW-DF2 single point on a slab in our DFT code, with a search for lower electronic states, 3 runs (80 to 90 atoms): 29 to 641 s each on 16 vCPUs (AMD EPYC).", "r²SCAN+rVV10 single point on a slab in our DFT code, with a search for lower electronic states, 2 runs (80 to 90 atoms): 193 to 283 s each on 16 vCPUs (AMD EPYC, Intel Xeon).", "optB88-vdW single point on a slab in our DFT code, with a search for lower electronic states, 2 runs (80 to 90 atoms): 49 to 76 s each on 16 vCPUs (AMD EPYC).", "RPBE single point on a slab in our DFT code, with a search for lower electronic states, 2 runs (80 to 90 atoms): 56 to 211 s each on 16 vCPUs (AMD EPYC, Intel Xeon).", "searches for saddles and their ends with a learned potential, and not DFT (90 atoms): 19 s on one shared H100.", "rev-vdW-DF2 force constants of an adsorbate by finite differences in our DFT code, 2 runs (90 atoms): 721 to 2,074 s each on 16 vCPUs (AMD EPYC, Intel Xeon)."]}